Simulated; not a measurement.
{"formula": "Ba2Cu5Ga4", "space_group": "Fmmm", "property": "optical response and colour of a metal", "method": {"name": "r²SCAN", "program": "dft", "known_error": "In our tests on 21 metals, its reflectance near 633 nm missed the measured one by 4 percentage points in the median, but by 19 to 28 in copper, TiN and AuAl₂, and in an earlier test by 38 in VN."}, "notes": ["The spectrum is that of independent particles, without local fields or spin–orbit coupling. The free electrons' damping isn't calculated, but taken as 0.1 eV. The transitions between bands are smeared by 0.1 eV, and their lifetimes, which would smooth peaks and dips, are left out.", "A reflectance is a flat surface's at normal incidence, and the colour is that of its mirror reflection in daylight. They and ε are means over polarisations. The film is free-standing and has that mean ε, and the sunlight is AM1.5G. The sphere is far smaller than the wavelength, and a value for a range is a mean over photon energy.", "r²SCAN puts the filled d bands of Cu too high, so any transitions from them begin too low, in a true metal by some tenths of an eV.", "The lowest plasmon is taken as the first energy at which ε₁ rises through zero with an ε₂ under 2, or under 5 if that zero is sharp. The strongest peak of energy loss can lie far higher. Over 8 eV ε₁ often grazes zero, so the plasmon can be many eV wide, and another zero could have counted. Its energy hasn't been tested against measurement."], "structure": {"cell": {"a": 5.42, "b": 10.729, "c": 15.112}, "sites": [["Ba", "8i", 0, 0, 0.3557], ["Cu", "4a", 0, 0, 0], ["Cu", "8e", 0.25, 0.25, 0], ["Cu", "8f", 0.25, 0.25, 0.25], ["Ga", "16m", 0, 0.1753, 0.123]], "relaxed_in": "r²SCAN", "starting_structure": "a calculated one from the Alexandria database"}, "values": {"unscreened_plasma_energy_of_free_electrons_eV": 4.16, "least_unscreened_plasma_energy_over_polarisations_eV": 3.17, "polarisation_of_plasmon_and_onset": "along c", "lowest_plasmon_eV": 11.13, "interband_onset_eV": null, "reflectance_percent": {"450 nm": 52, "550 nm": 56, "633 nm": 59, "650 nm": 60}, "permittivity_at_633_nm": {"ε1": -4.4, "ε2": 18}, "interband_ε2": {"0.5 eV": 39, "0.75 eV": 24, "1 eV": 26, "1.25 eV": 26, "1.5 eV": 23, "2 eV": 17, "3 eV": 11, "5 eV": 5.4}, "plasmonic_quality_−ε1/ε2_at_633_nm": 0.25, "colour_CIELAB": {"L*": 80, "a*": 1, "b*": 4, "C*": 4}, "sunlight_absorbed_by_an_opaque_piece_percent": 40, "daylight_through_a_10_nm_film_percent": 28, "width_of_hyperbolic_range_eV": 0.0, "absorption_of_a_small_sphere_in_water_um2_per_um3": {"400 to 700 nm": 19, "700 to 1350 nm": 5.2}, "mean_interband_ε2_from_800_to_2500_nm": 27}, "ground_state": {"method": "r²SCAN", "program": "dft", "energy_above_hull_meV_per_atom": 96, "magnetic_order": "none"}, "notes_on_the_results": {"notes": ["The free electrons' plasma energy is 4.16 eV (3.9 along a, 3.2 along b and 5.1 along c). The plasmon is given for light polarised along c, where the crystal conducts best. With the transitions between bands, the lowest plasmon lies at 11.13 eV, where that polarisation's ε₁ rises through zero and ε₂, with the free electrons' part, is 0.83.", "For light polarised along c, the ε₂ of the transitions between bands is already over 1 at 0.3 eV, the lowest energy that is looked at, so no onset is given. A clear window, in which it stays under 1 just above the plasmon, is looked for only where the plasmon lies under 5 eV.", "At 633 nm, by axis, ε is 0.96 + 20i along a, −2.3 + 20i along b and −12 + 13i along c. Depending on the polarisation, it reflects 53% along a, 56% along b and 69% along c, a contrast of 16 points.", "The absorption of a small sphere of it in water has no strong, clear peak between 0.5 and 5 eV, but rises to 99 μm² per μm³ by 5 eV. The sphere's plasmon needs ε₁ near −3.5 and a small ε₂.", "From 0.74 eV to 2.00 eV, ε₁ is negative for one polarisation and positive for another, and that is the widest of several such stretches. But to count as hyperbolic it has to be larger in size than ε₂ in both, and no such range is 0.05 eV wide. Within that stretch it comes nearest at 1.24 eV, where ε is −2.6 + 18i along a, 17 + 25i along b and −27 + 40i along c."]}, "run_times": {"this_property": ["r²SCAN single point with independent-particle optics (11 atoms, 256 k-points, 128-point k-mesh for the optics, 159 bands, k·p interpolation between the k-points): 3.0 min on 4 vCPUs (Intel Xeon)."]}}